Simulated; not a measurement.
{"formula": "Cr3PdN", "space_group": "P-4m2", "property": "pair of antisites", "of": {"defect": "Cr and Pd on each other's sites", "charge": 0}, "method": {"name": "r²SCAN supercell, relaxed in a fixed cell", "program": "dft", "known_error": "It wasn't checked against measurement; in our tests larger cells changed it by up to 0.52 eV, and may change it by more where the two atoms aren't neighbours or leave their sites."}, "notes": ["Two nearby atoms of unlike elements, from among Cr and Pd, were exchanged in an antiferromagnetic supercell of 80 atoms that repeats every 11.2 Å, and all atoms were relaxed in the fixed cell.", "An element's sites are numbered in the order in which the structure lists them.", "The remaining notes are on the crystal's structure and ground state.", "A non-collinear magnetic order, of which none was calculated, may be lower.", "r²SCAN can give a metal moments that are too large, or that the real one lacks, and can choose the wrong order.", "r²SCAN's large moments on Cr made several metals' volumes over 5% too large in our tests.", "r²SCAN puts the magnetic metals Cr, Fe and Co too low in energy beside many of their compounds, so this crystal's energy above the hull may be too high."], "structure": {"cell": {"a": 3.943, "c": 4.037}, "sites": [["Cr", "1a", 0, 0, 0], ["Cr", "2g", 0, 0.5, 0.4733], ["Pd", "1b", 0.5, 0.5, 0], ["N", "1d", 0, 0, 0.5]], "relaxed_in": "r²SCAN", "starting_structure": "a calculated one from the Materials Project"}, "values": {"energy_to_exchange_two_nearby_atoms_eV": 2.18}, "ground_state": {"method": "r²SCAN", "program": "dft", "energy_above_hull_meV_per_atom": 24, "magnetic_order": "antiferromagnetic"}, "notes_on_the_results": {"notes": ["The cheapest pair is Cr2–Pd (2.75 Å), whose exchange takes 2.18 eV.", "The mean distance to the atoms that were nearest to each site goes from 1.97 to 2.02 Å with Pd on Cr2's site (2 N) and from 2.81 to 2.82 Å with Cr on Pd's site (1 Pd and 11 Cr, which end at 2.75 to 2.91 Å).", "The exchanged atoms' moments: Cr +3.5 μB, against +2.5 on its own site. Each is counted in a sphere whose size follows the atom's shortest bond, so part of a change can come from that. It has a net moment of 1.04 μB.", "A learned potential (PET-OMat) gave DFT its first guesses, and found no other low minimum by pushing the atoms around this pair, leaving aside any in which it goes back. Also relaxed: Cr1–Pd (2.79 Å), 0.03 eV higher; Cr2–Pd (2.90 Å), 0.21 eV higher. Part of that comparison is only on the relaxation's coarser k-points.", "The remaining notes are on the crystal's structure and ground state.", "The crystal's relaxation began in space group Pm-3m with 5 atoms in the primitive cell, and didn't keep that symmetry."]}, "run_times": {"this_property": ["The learned potential PET-OMat, relaxations of a supercell with an antisite pair (80 atoms, 3 defect positions): 53 s on 16 vCPUs (AMD EPYC).", "r²SCAN relaxation in a fixed cell, 4 runs (80 atoms, 16 k-points, spin-polarised): from 2.0 min (5 steps) to 3.2 min (7 steps) on 16 vCPUs (AMD EPYC), summing to 11 min.", "r²SCAN single point, 12 runs (spin-polarised): from 15 s (10 atoms, 1,152 k-points) to 11 min (80 atoms, 144 k-points) on 16 vCPUs (AMD EPYC), summing to 35 min.", "r²SCAN single point (10 atoms, 128 k-points, spin-polarised): 17 s on 4 vCPUs (AMD EPYC).", "Together these used 12 vCPU-hours.", "Its runs, timed or not, include those on the perfect crystal."]}}